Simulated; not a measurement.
{"formula": "Sr2ZnWO6", "space_group": "Fm-3m", "property": "Bader charges", "method": {"name": "r²SCAN, with Bader's analysis of the density", "program": "our DFT code", "known_error": "In our tests on over 100 crystals, our DFT code's and VASP's mean charges of an element differed by 0.01 e in the median, and by about 0.3 e at most, in perchlorates, where our DFT code's match a calculation with all the electrons."}, "notes": ["A Bader charge is not an oxidation state: in a salt it's usually smaller, and in an alloy it also counts how the atoms share the space.", "Our own script averages the atoms' charges, and gives any maximum of the density on a bond between two like atoms of a non-metal or metalloid to those atoms.", "The values leave out spin–orbit coupling.", "The remaining notes are on the crystal's structure and ground state.", "A real form can lie above another if it is made at high pressure or temperature. DFT can also misrank two forms, as r²SCAN puts rutile above anatase, and hcp Co above bcc.", "In a wide-gap oxide of Ti, V, Nb, Ta, Mo or W, the gap in r²SCAN is typically 0 to 15% below the measured edge of absorption, by our tests.", "With spin–orbit coupling a gap in r²SCAN is usually too narrow, so it needn't be nearer the real one than the gap without."], "values": {"mean_charges_e": {"Sr": 1.66, "Zn": 1.42, "W": 3.12, "O": -1.31}, "mean_basin_volumes_Å3": {"Sr": 16.2, "Zn": 8.1, "W": 8.3, "O": 12.8}}, "structure": {"cell": {"a": 7.944}, "sites": [["Sr", "8c", 0.25, 0.25, 0.25], ["Zn", "4a", 0, 0, 0], ["W", "4b", 0.5, 0.5, 0.5], ["O", "24e", 0.2594, 0, 0]], "relaxed_in": "r²SCAN", "starting_structure": "a calculated one from the Materials Project"}, "ground_state": {"method": "r²SCAN", "program": "our DFT code", "energy_above_hull_meV_per_atom": 12, "magnetic_order": "none"}, "notes_on_the_results": {"notes": ["The remaining notes are on the crystal's structure and ground state.", "The crystal lies 12 meV per atom above another structure of this formula, a measured one (COD 1563083) in space group P2_1/c."]}, "run_times": {"this_property": ["Our DFT code, r²SCAN single point with Bader charges (10 atoms, 7×7×7 k-mesh): 7 s on 4 vCPUs (AMD EPYC)."]}}